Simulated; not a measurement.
{"formula": "NaAuO", "space_group": "I4/mmm", "property": "Bader charges", "method": {"name": "r²SCAN, with Bader's analysis of the density", "program": "our DFT code", "known_error": "In our tests on over 100 crystals, our DFT code's and VASP's mean charges of an element differed by 0.01 e in the median, and by about 0.3 e at most, in perchlorates, where our DFT code's match a calculation with all the electrons."}, "notes": ["A Bader charge is not an oxidation state: in a salt it's usually smaller, and in an alloy it also counts how the atoms share the space.", "Our own script averages the atoms' charges, and gives any maximum of the density on a bond between two like atoms of a non-metal or metalloid to those atoms.", "The values leave out spin–orbit coupling.", "The remaining notes are on the crystal's structure and ground state.", "In our tests on compounds of Rh, Ir, Pd, Pt or Au with oxygen or a halogen, the gap in r²SCAN was typically 30 to 50% narrower than HSE06's, which may itself be too wide.", "With spin–orbit coupling a gap in r²SCAN is usually too narrow, so it needn't be nearer the real one than the gap without."], "values": {"mean_charges_e": {"Na": 0.87, "Au": 0.23, "O": -1.1}, "mean_basin_volumes_Å3": {"Na": 8.5, "Au": 28.2, "O": 13.6}}, "structure": {"cell": {"a": 9.278, "c": 4.697}, "sites": [["Na", "8i", 0.3297, 0, 0], ["Au", "8h", 0.3383, 0.3383, 0], ["O", "8j", 0.1891, 0.5, 0]], "relaxed_in": "r²SCAN", "starting_structure": "a calculated one, made by putting other elements into a structure from the Materials Project or the Crystallography Open Database and relaxing it with the learned potential PET-OMat"}, "ground_state": {"method": "r²SCAN", "program": "our DFT code", "energy_above_hull_meV_per_atom": 3, "magnetic_order": "none"}, "run_times": {"this_property": ["Our DFT code, r²SCAN single point with Bader charges (12 atoms, 180 k-points): 26 s on 4 vCPUs (Intel Xeon)."]}}